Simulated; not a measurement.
{"formula": "PdSeO3", "space_group": "C2/m", "property": "point defect", "of": {"defect": "C on O's site", "site": ["O", "4i", 0.1136, 0, 0.8655]}, "method": {"name": "r²SCAN+rVV10 supercell at one k-point, searched from several starting structures in PBEsol, corrected for its size, and set against HSE06's band edges", "program": "VASP 6.6.1, with our DFT code for the band edges and the permittivity, and pydefect 0.10.1 for the correction", "known_error": "Twenty-four acceptors' levels were 0.26 eV from measured ones on average, and mostly too deep; formation energies were 0.5 eV off for Schottky and Frenkel pairs, nearly all in halides, and a like calculation of neutral oxygen vacancies was 0.8 eV off."}, "notes": ["Charges from +2 to −2 were calculated, in a supercell of 50 atoms whose images lie 9.7 Å apart. There, at one mean-value k-point, away from Γ, VASP relaxed 17 defect structures with PBEsol, and then, with r²SCAN+rVV10, the best at each charge that the defect held. A relaxation stops, often at its first step in the second functional, once it is predicted to gain under 4 meV more in the first or 8 meV in the second, and that gain is counted. One that runs out of steps may have up to 50 meV left. The size correction (after Kumagai and Oba) uses a static permittivity of 5.1 to 7.6 by axis. Of two sites it is on the one that is lowest at a charge of −2, by 2.14 eV in PBEsol. Its other charges were started only there, and on another site its levels may differ."], "caution": "Some of these results are doubtful; see the notes after them.", "values": {"host_band_gap_eV": 2.19, "stable_charges": [0, -1], "transition_levels": [{"charges": "0/-1", "above_valence_band_eV": 1.3, "below_conduction_band_eV": 0.89}], "formation_energy_with_fermi_level_at_valence_band_top_eV": {"+1": 4.98, "0": 4.61, "-1": 5.91, "-2": 8.1}, "formation_energy_with_fermi_level_in_mid_gap_eV": 4.61, "growth_for_these_energies": {"chemical_potentials_from_elements_at_0_K_eV": {"C": -2.3, "O": -0.92}, "in_equilibrium_with": ["the phases into which the crystal would decompose, in its place", "solid PdO from the Materials Project", "solid PdSe₂O₅ from the Materials Project", "solid CO₂ from the Materials Project", "solid PdSe from the Materials Project"]}, "unpaired_electrons": {"0": 0, "-1": 1}, "capture_of_a_carrier": {"charge_before": -1, "captures": "hole", "zero_phonon_line_eV": 1.3, "relaxation_energy_eV": 0.1, "mean_phonon_energy_meV": null, "huang_rhys_factor": null, "classical_barrier_to_nonradiative_capture_eV": null, "emission_peak_if_radiative_eV": 1.21, "emission_width_at_300_K_eV": 0.17}}, "structure": {"cell": {"a": 6.582, "b": 7.082, "c": 7.017, "beta": 117.35}, "sites": [["Pd", "4e", 0.25, 0.25, 0], ["Se", "4i", 0.1691, 0, 0.3556], ["O", "4i", 0.1136, 0, 0.8655], ["O", "8j", 0.2244, 0.3083, 0.7096]], "relaxed_in": "r²SCAN+rVV10", "starting_structure": "a calculated one from the Materials Project"}, "ground_state": {"method": "r²SCAN+rVV10", "program": "our DFT code", "energy_above_hull_meV_per_atom": 7, "magnetic_order": "none"}, "notes_on_the_results": {"notes": ["Aligned by the mean electrostatic potential, HSE06's valence-band top lies 0.85 eV below r²SCAN+rVV10's, and its conduction-band bottom 0.64 eV above r²SCAN+rVV10's, whose gap is 0.70 eV with the supercell's settings. Unless it is said below, a deep level stays put while those edges move, so its depth changes by that edge's shift.", "No positive state was found to be stable in the gap (though the crossing (+1/0) lies only 0.37 eV inside the valence band).", "At a charge of −1, with one unpaired electron and 56% of the atoms' spin on one Pd and one Se, it has 1 O at 1.21 Å and 2 Pd at 1.94 to 1.97 Å, where O had 1 Se at 1.79 Å and 2 Pd at 2.01 Å (of which 1 Se is now 2.85 Å away), and lies 1.3 Å off the site, and one O atom has moved 2.2 Å off its site. At a charge of 0, it has 1 O at 1.25 Å and 1 Pd at 1.89 Å, where O had 1 Se at 1.79 Å and 2 Pd at 2.01 Å (of which 1 Pd is now 2.42 Å away and 1 Se is now 2.10 Å away), and lies 0.4 Å off the site, and one O atom has moved 1.9 Å towards the defect's site.", "At a charge of −2 it or the atoms near it can rearrange, but the best such structure that was found misses being stable by 0.00 eV where it comes nearest: it has 1 O at 1.23 Å and 2 Pd at 1.95 Å, where O had 1 Se at 1.79 Å and 2 Pd at 2.01 Å (of which 1 Se is now 2.91 Å away), and lies 1.1 Å off the site, and one O atom has moved 2.2 Å off its site.", "By these energies the crystal can't form from O₂ at 1000 K and 1 bar (−1.10 eV for O), so, of the growths that its competing phases allow, the one that needs the least of that gas is taken, whether or not it is the best. These energies put the crystal 7 meV per atom above its competing phases of other formulas, which is within the functional's error, so it is taken as level with them, which narrows the chemical potentials' range or fixes them.", "At a charge of −1 the defect can capture a hole from the valence-band top, which frees 1.30 eV. The atoms then move, by 11.9 amu^½ Å in mass-weighted distance, and give 0.10 eV to phonons, so the emission peaks at 1.21 eV. Of that relaxation, 0.09 eV is the correction for the cell's size, mostly for the ions' polarisation beyond it. The motion and its forces are only those within the cell. They relax too little within the cell for the phonons' energy to be told from noise, but by a classical estimate the band is 0.17 eV wide at half its height at 300 K. The two states' parabolas cross 3.8 eV up, which is the classical barrier to capture without light. Any error in HSE06's gap passes into these energies. With so little relaxation the barrier can't be told from noise either. In our tests in GaN, this method's emission peaks were 0.15 to 0.9 eV too low.", "At a charge of +1, where it isn't stable, the last carriers may be the band's own, which only so small a cell holds near the defect. Only the nearest neighbours are listed, so longer bonds may be left out.", "The remaining notes are on the crystal's structure and ground state.", "In our tests on compounds of Rh, Ir, Pd, Pt or Au with oxygen or a halogen, so narrow a gap in r²SCAN+rVV10 was typically 45 to 65% narrower than HSE06's, which may itself be too wide."]}, "run_times": {"this_property": ["Our DFT code, r²SCAN single point, 2 runs (10 atoms): 7 s (64 k-points) and 10 s (288 k-points) on 4 vCPUs (AMD EPYC).", "Our DFT code, r²SCAN single point with band energies (10 atoms, 144 k-points, bands at 258 k-points): 8 s on 16 vCPUs (AMD EPYC).", "Our DFT code, r²SCAN single point with band energies, 2 runs (10 atoms, 144 k-points): 7 s (bands at 22 k-points) and 11 s (bands at 4 k-points) on 4 vCPUs.", "Our DFT code, HSE06 single point with band energies (10 atoms, 128 k-points, bands at 2 k-points): 52 s on 16 vCPUs (AMD EPYC).", "Our DFT code, r²SCAN DFPT Γ-point phonons, permittivity and Born charges with their ground state (10 atoms, 288 k-points, further k-points of its own for the field's response): 3.7 min on 16 vCPUs (Intel Xeon).", "pydefect, finite-size charge corrections, 24 runs: 2 to 3 s each on 4 vCPUs, summing to 51 s.", "Its runs, timed or not, include those on the perfect crystal, and any on an element, but not those behind its hull of competing phases."]}}